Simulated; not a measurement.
{"formula": "KNO2", "space_group": "Cm", "property": "relaxed structure and formation energy", "method": {"name": "r²SCAN", "program": "dft", "known_error": "On oxides and halides in our tests, it missed measured formation enthalpies by 0.07 eV per atom and volumes by 1% on average. Its competing phases and elements may have used one too. Put on one zero, their energies agreed within 0.13 meV per atom in nine of ten, but about one magnetic run in fifty ended in another state."}, "notes": ["The hull is built from a list of measured and predicted phases of these elements, in the same method. Most of those were relaxed by a learned potential and then loosely by DFT, which in a few left the potential's cell as it was.", "The formation energy is relative to bcc K, N₂ molecules and O₂ molecules.", "The gap in r²SCAN is typically 20 to 30% too narrow, by our tests."], "values": {"formation_energy_eV_per_atom": -0.978, "energy_above_hull_meV_per_atom": 16, "cohesive_energy_eV_per_atom": 3.81, "band_gap_eV": 2.99, "gap_is_direct": false, "least_direct_gap_eV": 3.02, "density_g_per_cm3": 1.95, "volume_Å3_per_atom": 18.09, "magnetic_order": "none", "dimensions_of_bonding": 3, "is_polar": true, "nearest_neighbours_Å": {"N–O": 1.26, "K–O": 2.74}, "neighbours": {"K": "6 O (2 at 2.74, 2 at 2.79 and 2 at 2.87 Å) and 1 N at 2.97 Å [3 more N at 3.31 to 3.37 Å]", "N": "2 O at 1.26 Å (115° apart) and 1 K at 2.97 Å", "O": "1 N at 1.26 Å and 3 K (1 at 2.74, 1 at 2.79 and 1 at 2.87 Å)"}, "lowest_mixture_of_other_formulas": [{"formula": "KNO3", "space_group": "Pnma", "share_of_atoms": 0.5, "formation_energy_eV_per_atom": -1.059, "structure_is_from": "the Materials Project"}, {"formula": "K3NO4", "space_group": "Pnma", "share_of_atoms": 0.4, "formation_energy_eV_per_atom": -1.158, "structure_is_from": "the Materials Project"}, {"formula": "N2", "space_group": "Pa-3", "share_of_atoms": 0.1, "formation_energy_eV_per_atom": -0.016, "structure_is_from": "the Materials Project"}], "energy_above_that_mixture_meV_per_atom": 16}, "measured": ["Measured: density 1.915 g/cm³ (monoclinic).", "Measured: formation enthalpy -370.2 kJ/mol (monoclinic, 298 K).", "Measured: volume 18.41 Å³/atom (diffraction)."], "structure": {"cell": {"a": 6.912, "b": 5.713, "c": 4.098, "beta": 116.6}, "sites": [["K", "2a", 0, 0, 0], ["N", "2a", 0.479, 0, 0.4173], ["O", "4b", 0.0757, 0.3143, 0.566]], "relaxed_in": "r²SCAN", "before_relaxation": {"source": "a calculated one from the Materials Project", "space_group": "Cm", "cell": {"a": 6.855, "b": 5.709, "c": 4.091, "beta": 116.14}, "sites": [["K", "2a", 0, 0, 0], ["N", "2a", 0.48, 0, 0.4148], ["O", "4b", 0.0773, 0.313, 0.565]]}}, "notes_on_the_results": {"notes": ["DFT reaches this structure both by itself and after a learned potential has taken the relaxation's first steps. No distortion of lower symmetry was looked for, except any that an order of spins or orbitals brings, so the crystal may be unstable against one.", "Another structure of this formula, one from the Materials Project in space group P2_1/c, is level with the crystal, and its volume is about 2% smaller.", "No moments survive from a start with parallel spins.", "The band gap is indirect, from the zone-boundary point k = (0, 0, 0.5) to a point near k = (0.16, 0.01, −0.29). The least direct gap lies at the zone-boundary point k = (0, 0, 0.5). Here k is in the reciprocal axes of the conventional cell."]}, "run_times": {"relaxation_and_ground_state": ["r²SCAN single point, 3 runs (4 atoms): from 9 s (120 k-points, spin-polarised) to 11 s (540 k-points) on 4 vCPUs (AMD EPYC), summing to 30 s.", "r²SCAN relaxation, 2 runs (4 atoms): 7 s (80 k-points, 5 steps) and 13 s (120 k-points, 12 steps) on 4 vCPUs (AMD EPYC).", "r²SCAN single point with band energies, 3 runs (4 atoms, 120 k-points): from 5 s (bands at 17 k-points) to 9 s (bands at 222 k-points) on 4 vCPUs (AMD EPYC), summing to 21 s.", "Together these used 4.7 vCPU-minutes."]}}